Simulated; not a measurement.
{"series": "Si2H6* → 2 SiH3* on Ru(10-15)", "what_changes": "the layer that covers the face", "about": "These values are gathered from the members' own records, and the series may have further members that aren't given here. A pair of members is compared in the methods that have both. The methods disagree on it if two put it in opposite orders, each by more than any stated margin, and it's otherwise too close to tell if one is within that margin. Signs are counted likewise. A percentage is null where the mean size is within the margin. Agreement between methods doesn't show that they're right.", "quantities": [{"quantity": "the top above the free molecule, in eV", "methods_and_checks": ["Plane-wave PAW DFT. rev-vdW-DF2 made the structures and vibrations, from starts that learned potentials proposed, and r²SCAN+rVV10, optB88-vdW and RPBE are single points on those structures. optB88-vdW is close kin to rev-vdW-DF2, so their agreement shows little. RPBE has no dispersion, so it binds large fragments too weakly, to the slab and to each other. A star marks what is adsorbed. Energies are electronic, with no zero-point energy unless they say so. PET-MAD ran with D3 dispersion. A covered cell keeps its whole layer, and no barrier to getting through that is counted. Against 15 barriers of small molecules on Ru, Rh, Ir and NiAl, derived from measurements (three are those of functionals that match molecular beams, one of them RPBE), the mean absolute error was 0.41 eV (46% of the mean size) in rev-vdW-DF2, 0.50 (55%) in r²SCAN+rVV10, 0.35 (39%) in optB88-vdW and 0.16 (18%) in RPBE. On average rev-vdW-DF2 put the 7 from the gas 0.56 eV (77%) too low, the 5 splittings on the surface 0.29 eV (31%) too low and the 3 recombinations 0.28 eV (22%) too high. In rev-vdW-DF2, 29 differences between them of over 0.2 eV (0.87 on average) were 58% off, and 86% had the right sign. So rev-vdW-DF2 missed our pass mark (0.2 eV and 25%, with differences under 50% off and 85% right in sign). RPBE met it. Trends between faces are barely tested. No measured case had a halogen, a precursor or a large ligand, or was on Mo or a silicide. That check is of clean faces. Among spectators only two values were checked, water's binding among O on Ru and CO's barrier to burning among O on Rh (with 0.44 of a layer, against the measured 0.5), and the mean absolute error was 0.18 eV (20% of the mean size) in rev-vdW-DF2, 0.33 (37%) in r²SCAN+rVV10, 0.18 (21%) in optB88-vdW and 0.27 (30%) in RPBE. These are too few for a pass."], "members": [{"member": "acac*, 3 in the cell, or 1.8 a nm² (acac is acetylacetonate, C5H7O2)", "note": "The Si–Si distance is already 3.02 Å in the minimum before this saddle, which is past what counts as a bond. Its own record lists doubts.", "r²SCAN+rVV10": -4.78, "optB88-vdW": -3.83, "RPBE": -2.55}, {"member": "Me-amd*, 4 in the cell, or 2.4 a nm² (Me-amd is N,N'-dimethylacetamidinate, C4H9N2)", "note": "On the lowest proposed path DFT couldn't converge this step's saddle, so the barrier is only an estimate, which may be too high or too low. Its own record lists doubts.", "r²SCAN+rVV10": -4.09, "optB88-vdW": -2.94, "RPBE": -1.16}, {"member": "Si*, 8 in the cell, or 5.9 a nm²", "note": "Its own record lists doubts.", "rev-vdW-DF2": -3.15, "r²SCAN+rVV10": -3.59, "optB88-vdW": -2.86, "RPBE": -1.91}, {"member": "O*, 12 in the cell, or 8.9 a nm²", "note": "Its own record lists doubts. ", "rev-vdW-DF2": -0.65, "r²SCAN+rVV10": -0.89, "optB88-vdW": -0.54, "RPBE": 0.54}]}]}